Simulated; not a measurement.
{"formula": "Ag2Al2TeSe3", "space_group": "C2", "property": "point defect", "of": {"defect": "N on Te's site"}, "method": {"name": "r²SCAN+rVV10 supercell at one k-point, searched from several starting structures in PBEsol, corrected for its size, and set against HSE06's band edges", "program": "VASP 6.6.1, with our DFT code for the band edges and the permittivity, and pydefect 0.10.1 for the correction", "known_error": "Twenty-four acceptors' levels were 0.26 eV from measured ones on average, and mostly too deep; formation energies were 0.5 eV off for Schottky and Frenkel pairs, nearly all in halides, and a like calculation of neutral oxygen vacancies was 0.8 eV off."}, "notes": ["Charges from +1 to −1 were calculated, in a supercell of 48 atoms whose images lie 11.1 Å apart. There, at one mean-value k-point, away from Γ, VASP relaxed eight defect structures with PBEsol, and then, with r²SCAN+rVV10, the best at each charge that the defect held. A relaxation stops, often at its first step in the second functional, once it is predicted to gain under 4 meV more in the first or 8 meV in the second, and that gain is counted. One that runs out of steps may have up to 50 meV left. The size correction (after Kumagai and Oba) uses a static permittivity of 8.4 to 8.9 by axis.", "N₂ is taken as no richer than at 1000 K and 1 bar, and all else is at 0 K.", "Only the nearest neighbours are listed, so longer bonds may be left out.", "The remaining notes are on the crystal's structure and ground state.", "r²SCAN+rVV10 puts Cu's and Ag's filled d levels too high, so such a compound's gap is typically 0.6 to 1.1 eV too narrow, and can close."], "structure": {"cell": {"a": 12.573, "b": 6.013, "c": 6.137, "beta": 117.71}, "sites": [["Ag", "4c", 0.133, 0, 0.873], ["Al", "4c", 0.129, 0.5251, 0.3892], ["Te", "2a", 0, 0.2886, 0], ["Se", "2b", 0, 0.7369, 0.5], ["Se", "4c", 0.2495, 0.2697, 0.7107]], "relaxed_in": "r²SCAN+rVV10", "starting_structure": "a calculated one from the Open Quantum Materials Database"}, "values": {"host_band_gap_eV": 2.19, "stable_charges": [0, -1], "transition_levels": [{"charges": "0/-1", "above_valence_band_eV": 0.09, "below_conduction_band_eV": 2.1, "kind": "shallow acceptor"}], "formation_energy_with_fermi_level_at_valence_band_top_eV": {"0": 3.27, "-1": 3.36}, "formation_energy_with_fermi_level_in_mid_gap_eV": 2.26, "growth_for_these_energies": {"favours_the_defect": "most", "chemical_potentials_from_elements_at_0_K_eV": {"N": -1.57, "Te": 0.0}, "in_equilibrium_with": ["the phases into which the crystal would decompose, in its place", "elemental Te", "solid Ag₂Te from our own calculations", "solid Al₂Se₃ (structure by analogy)", "solid AlN from the Materials Project", "solid AgAlSe₂ from the Materials Project"]}}, "ground_state": {"method": "r²SCAN+rVV10", "program": "our DFT code", "energy_above_hull_meV_per_atom": 29, "magnetic_order": "none"}, "notes_on_the_results": {"notes": ["Aligned by the mean electrostatic potential, HSE06's valence-band top lies 0.38 eV below r²SCAN+rVV10's, and its conduction-band bottom 0.15 eV above r²SCAN+rVV10's, whose gap is 1.67 eV with the supercell's settings. These values leave out spin–orbit coupling, which narrows the ground state's gap by 0.06 eV. Unless it is said below, a deep level stays put while those edges move, so its depth changes by that edge's shift.", "The level (0/−1) is shallow: no deeper state of its hole was found by a search that began in PBEsol, and a hydrogen-like model with a calculated band mass of 0.5 free-electron masses binds it by roughly 0.09 eV.", "At a charge of −1, it has 2 Al at 1.81 Å and 2 Ag at 2.30 Å, where Te had 2 Al at 2.60 Å and 2 Ag at 2.76 Å, and lies 0.5 Å off the site, and 2 Ag atoms have moved 0.8 Å towards the defect's site.", "These energies put the crystal 29 meV per atom above its competing phases of other formulas, which is within the functional's error, so it is taken as level with them, which narrows the chemical potentials' range or fixes them."]}, "run_times": {"this_property": ["Our DFT code, r²SCAN single point, 2 runs (8 atoms): 8 s (50 k-points) and 30 s (200 k-points) on 4 vCPUs.", "Our DFT code, r²SCAN single point with band energies, 2 runs (8 atoms, 50 k-points): 9 s (bands at 5 k-points) and 18 s (bands at 106 k-points) on 4 vCPUs (AMD EPYC).", "Our DFT code, HSE06 single point with band energies (8 atoms, 50 k-points, bands at 3 k-points): 92 s on 16 vCPUs (AMD EPYC).", "Our DFT code, r²SCAN single point with band energies (8 atoms, 5×5×5 k-mesh, bands at 4 k-points): 18 s on 4 vCPUs (AMD EPYC).", "Our DFT code, r²SCAN DFPT Γ-point phonons, permittivity and Born charges with their ground state (8 atoms, 75 k-points, 7×7×7 k-mesh for the density and further k-points of its own for the field's response): 78 s on 16 vCPUs (AMD EPYC).", "pydefect, finite-size charge corrections, 8 runs: 3 to 4 s each on 4 vCPUs (AMD EPYC), summing to 27 s.", "Its runs, timed or not, include those on the perfect crystal, and any on an element, but not those behind its hull of competing phases."]}}